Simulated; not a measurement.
{"formula": "LaZnInSe3", "space_group": "Pnma", "property": "effective masses", "method": {"name": "r²SCAN+rVV10 without spin–orbit coupling or phonons, as the bare bands' conductivity masses, averaged over each edge's carriers at 300 K", "program": "The DFT code and BoltzTraP2 26.3.1", "known_error": "In our tests against HSE06 with spin–orbit coupling, r²SCAN's mean masses were 8% off for the electrons of 12 semiconductors and 13% off for the holes of nine, which were mostly too light."}, "notes": ["A carrier's mass is the harmonic mean over directions.", "The distance to the next band is the least at one k-point, among the states within 0.1 eV of the edge.", "Spin–orbit coupling on its heavy atoms can change the masses markedly.", "Coordinates of k are in the reciprocal axes of the conventional cell.", "The remaining notes are on the crystal's structure and ground state.", "The gap in r²SCAN+rVV10 is typically 20 to 30% too narrow, by our tests."], "structure": {"cell": {"a": 11.808, "b": 4.336, "c": 12.389}, "sites": [["La", "4c", 0.0182, 0.25, 0.1771], ["Zn", "4c", 0.2512, 0.25, 0.8007], ["In", "4c", 0.1655, 0.25, 0.5085], ["Se", "4c", 0.1079, 0.25, 0.9414], ["Se", "4c", 0.2814, 0.25, 0.1993], ["Se", "4c", 0.4516, 0.25, 0.8478]], "relaxed_in": "r²SCAN+rVV10", "starting_structure": "a calculated one from the Open Quantum Materials Database"}, "values": {"electron_mass_mₑ": 0.63, "electron_masses_by_direction_mₑ": {"along b": 0.29, "along c": 1.4, "along a": 1.5}, "electron_density_of_states_mass_mₑ": 1.3, "effective_density_of_conduction_states_at_300_K_per_cm3": 3.6e+19, "conduction_bottom_at": "near k = (0, 0, 0.41)", "distance_to_the_next_conduction_band_eV": 0.0, "hole_mass_mₑ": 0.91, "hole_masses_by_direction_mₑ": {"along b": 0.76, "along c": 0.82, "along a": 1.3}, "hole_density_of_states_mass_mₑ": 1.1, "effective_density_of_valence_states_at_300_K_per_cm3": 2.9e+19, "valence_top_at": "Γ", "distance_to_the_next_valence_band_eV": 0.21}, "ground_state": {"method": "r²SCAN+rVV10", "program": "dft", "energy_above_hull_meV_per_atom": 84, "magnetic_order": "none"}, "run_times": {"this_property": ["r²SCAN+rVV10 single point with band energies, 6 runs (24 atoms, 20 k-points): from 19 s (bands at 24 k-points) to 2.3 min (bands at 320 k-points) on 16 vCPUs (Intel Xeon), summing to 8.8 min.", "r²SCAN+rVV10 single point with band energies (24 atoms, 20 k-points, bands at 2 k-points): 36 s on 4 vCPUs (Intel Xeon).", "BoltzTraP2, band interpolation and Boltzmann transport (24 atoms, 8 bands, 458 irreducible k-points): 10 s on 4 vCPUs (AMD EPYC).", "Together these used 2.4 vCPU-hours."]}}